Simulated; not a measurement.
{"formula": "InSb", "space_group": "F-43m", "property": "point defect", "of": {"defect": "interstitial In"}, "method": {"name": "HSE06 supercell at one k-point, with the atoms relaxed from where r²SCAN+rVV10 left them after a search in PBEsol, and corrected for its size, with r²SCAN+rVV10's changes of energy in a larger supercell of 128 atoms", "program": "VASP 6.6.1, with our DFT code for the band gap and the permittivities, and pydefect 0.10.1 for the correction", "known_error": "This sort of defect wasn't checked systematically, but donors' levels deeper than 0.1 eV were 0.3 eV from measured ones on average, and anion vacancies' 0.5 eV; those tests had no larger supercell and no relaxation in the hybrid."}, "notes": ["Charges from +3 to −1 were calculated, in a supercell of 54 atoms whose images lie 13.8 Å apart. There, at one mean-value k-point, away from Γ, VASP relaxed eleven defect structures with PBEsol, and then, with r²SCAN+rVV10, the best at each charge that the defect held. A relaxation stops, often at its first step in the second functional, once it is predicted to gain under 4 meV more in the first or 8 meV in the second, and that gain is counted. One that runs out of steps may have up to 50 meV left. The size correction (after Kumagai and Oba) uses a static permittivity of 16.0, from our DFT code's perturbation theory with r²SCAN. That functional gives this crystal a direct gap of only 0.12 eV, so the permittivity is a rough one, from a coarse k-mesh that avoids the points of high symmetry.", "A shallow level's depth isn't the hybrid's own, since the model takes its mass and permittivity from the study in r²SCAN.", "The remaining notes are on the crystal's structure and ground state.", "With spin–orbit coupling a gap in r²SCAN+rVV10 is usually too narrow, so it needn't be nearer the real one than the gap without."], "caution": "Some of these results are doubtful; see the notes after them.", "values": {"host_band_gap_eV": 0.36, "stable_charges": [1, 0], "transition_levels": [{"charges": "+1/0", "above_valence_band_eV": 0.36, "below_conduction_band_eV": 0.0, "kind": "shallow donor"}]}, "structure": {"cell": {"a": 6.521}, "sites": [["In", "4a", 0, 0, 0], ["Sb", "4c", 0.25, 0.25, 0.25]], "relaxed_in": "r²SCAN+rVV10", "starting_structure": "a measured one from the Crystallography Open Database"}, "ground_state": {"method": "r²SCAN+rVV10", "program": "our DFT code", "energy_above_hull_meV_per_atom": 0, "magnetic_order": "none"}, "notes_on_the_results": {"notes": ["VASP then relaxed the perfect cell and three of the defect's structures in HSE06, on the same lattice but without dispersion forces. The perfect cell's atoms hardly moved. The valence-band top is the perfect cell's highest level, moved by r²SCAN's step from its k-point to the true top, and the gap of 0.4 eV is HSE06's by our DFT code. Spin–orbit coupling is left out, and may narrow that gap by up to a few tenths of an eV.", "With r²SCAN+rVV10, VASP also relaxed the states that are stable or nearly so in a larger supercell, of 128 atoms whose images lie 18.4 Å apart, and corrected them likewise. That changed their energies by −0.02 eV at +1. HSE06 wasn't run in that cell, and its energies at those charges are given the same changes.", "As the Fermi level rises through the gap, the defect's charge goes from +1 to 0. (+1/0) is shallow: no deeper state of its electron was found, and a hydrogen-like model with a calculated band mass of 0.045 free-electron masses binds it by under 0.01 eV. No negative state was found to be stable in the gap.", "Counting from the valence-band top, the study from r²SCAN+rVV10's energies, in the same gap, has (+1/0) shallow, under 0.01 eV from the conduction-band bottom by a hydrogen-like model.", "At a charge of +1, it has 4 In at 3.02 to 3.05 Å and 6 Sb at 3.26 to 3.30 Å.", "The defect's own relaxation in HSE06 gained 0.01 eV at +1, 0.01 eV at 0 and 0.01 eV at −1.", "With so narrow a gap in r²SCAN the bands are far from parabolic, so the band mass is rough, and so is a shallow level's depth. Only the nearest neighbours are listed, so longer bonds may be left out.", "The remaining notes are on the crystal's structure and ground state.", "In r²SCAN+rVV10, a gap as narrow as this crystal's is often half the real one, or less."]}, "run_times": {"this_property": ["Our DFT code, r²SCAN single point, 2 runs (2 atoms): 3 s (8×8×8 k-mesh) and 7 s (5×5×5 k-mesh) on 4 vCPUs (Intel Xeon).", "Our DFT code, r²SCAN single point with band energies, 4 runs (2 atoms, 7×7×7 k-mesh): from 4 s (bands at 4 k-points) to 12 s (bands at 2 k-points) on 4 vCPUs (Intel Xeon), summing to 30 s.", "Our DFT code, HSE06 single point (2 atoms, 6×6×6 k-mesh): 5 s on 16 vCPUs (Intel Xeon).", "Our DFT code, HSE06 single point with band energies, 3 runs (2 atoms, 6×6×6 k-mesh, bands at 2 k-points): 9 to 46 s each on 16 vCPUs (Intel Xeon), summing to 65 s.", "Our DFT code, r²SCAN DFPT permittivity and Born charges with their ground state (2 atoms, 5×5×5 k-mesh): 37 s on 4 vCPUs (Intel Xeon).", "Our DFT code, r²SCAN DFPT Γ-point phonons with their ground state (2 atoms, 5×5×5 k-mesh): 40 s on 4 vCPUs (Intel Xeon).", "pydefect, finite-size charge corrections, 15 runs: 2 to 3 s each on 4 vCPUs (AMD EPYC), summing to 32 s.", "Its runs, timed or not, include those on the perfect crystal, and the semilocal search for the defect's structures."]}}